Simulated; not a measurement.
{"formula": "LaBiO3", "space_group": "P2_1/c", "property": "phonon spectrum", "method": {"name": "harmonic phonons by finite displacements in r²SCAN", "program": "Our DFT code for the forces and phonopy 4.13 for the interpolation, with our own scripts for the force constants and sums", "known_error": "In our tests of r²SCAN, 11 of 136 crystals with a measured structure had an imaginary mode, and in 7 crystals whose lowest mode was at 20i to 73i cm⁻¹, VASP's lay within 9 cm⁻¹ of it."}, "notes": ["The force constants are from frozen waves at 8 distinct wavevectors, on a superlattice that is at least 12 Å across.", "The LO–TO splitting is from Born charges and ε∞ found by perturbation theory in our DFT code with r²SCAN.", "The optical frequencies at Γ are without the shift of the longitudinal modes.", "The zone's boundary is listed only where a wave doubles the cell.", "The dispersion's lines are in the reciprocal axes of the conventional cell, and run from Γ up to the wave that doubles the primitive cell. A point with * is interpolated, which is least sure for the lowest branches, and can make a real mode imaginary. At ζ = 0 the longitudinal modes have their shift for that direction.", "A negative frequency is an imaginary one.", "Wavevectors q are in the reciprocal axes of the conventional cell.", "The vibrations are calculated without spin–orbit coupling, which can shift them with such heavy atoms.", "The remaining notes are on the crystal's structure and ground state.", "With spin–orbit coupling a gap in r²SCAN is usually too narrow, so it needn't be nearer the real one than the gap without."], "caution": "Some of these results are doubtful; see the notes after them.", "values": {"has_imaginary_modes": true, "most_imaginary_frequency_cm-1": -20, "most_imaginary_at": "q = (1/2, 1/2, 0)", "highest_frequency_cm-1": 572, "optical_frequencies_at_gamma_cm-1": [48, 52, 60, 68, 74, 76, 79, 81, 86, 87, 89, 100, 102, 120, 123, 127, 136, 143, 146, 153, 155, 159, 169, 179, 190, 192, 199, 212, 216, 218, 223, 253, 255, 267, 270, 275, 283, 308, 329, 331, 335, 362, 366, 369, 372, 373, 384, 409, 410, 439, 452, 496, 508, 509, 509, 547, 561], "highest_longitudinal_frequency_at_gamma_cm-1": 572, "frequencies_at_zone_boundary_cm-1": {"q = (1/2, 1/2, 0)": [-20, -20, 39, 39, 44, 44, 65, 65, 76, 76, 80, 80, 91, 91, 101, 101, 118, 118, 128, 128, 131, 131, 138, 138, 173, 173, 185, 185, 200, 200, 216, 216, 227, 227, 248, 248, 264, 264, 280, 280, 321, 321, 334, 334, 364, 364, 395, 395, 399, 399, 428, 428, 473, 473, 497, 497, 534, 534, 558, 558], "q = (1/2, 0, 0)": [34, 35, 39, 49, 50, 59, 59, 65, 70, 71, 74, 85, 98, 100, 106, 114, 115, 124, 128, 135, 146, 151, 154, 160, 167, 169, 179, 191, 192, 199, 200, 218, 222, 223, 240, 253, 286, 286, 292, 292, 316, 322, 330, 339, 354, 359, 373, 376, 404, 405, 409, 438, 447, 456, 476, 500, 532, 548, 553, 571], "q = (0, 1/2, 1/2)": [35, 35, 61, 61, 63, 63, 68, 68, 69, 69, 80, 80, 82, 82, 119, 119, 125, 125, 139, 139, 142, 142, 145, 145, 176, 176, 178, 178, 204, 204, 212, 212, 229, 229, 248, 248, 274, 274, 276, 276, 299, 299, 319, 319, 364, 364, 375, 375, 407, 407, 428, 428, 490, 490, 508, 508, 536, 536, 536, 536], "q = (0, 0, 1/2)": [36, 36, 47, 47, 55, 55, 74, 74, 81, 81, 84, 84, 102, 102, 107, 107, 126, 126, 136, 136, 141, 141, 151, 151, 165, 165, 181, 181, 202, 202, 208, 208, 217, 217, 249, 249, 277, 277, 286, 286, 339, 339, 344, 344, 363, 363, 371, 371, 389, 389, 427, 427, 489, 489, 496, 496, 518, 518, 556, 556], "q = (0, 1/2, 0)": [37, 37, 44, 44, 50, 50, 58, 58, 72, 72, 76, 76, 89, 89, 99, 99, 121, 121, 127, 127, 146, 146, 148, 148, 172, 172, 178, 178, 193, 193, 220, 220, 223, 223, 243, 243, 272, 272, 288, 288, 318, 318, 331, 331, 364, 364, 391, 391, 400, 400, 428, 428, 490, 490, 498, 498, 532, 532, 547, 547], "q = (1/2, 0, 1/2)": [38, 38, 45, 45, 64, 64, 71, 71, 78, 78, 89, 89, 95, 95, 115, 115, 125, 125, 127, 127, 141, 141, 159, 159, 175, 175, 183, 183, 190, 190, 209, 209, 212, 212, 243, 243, 277, 277, 286, 286, 319, 319, 353, 353, 371, 371, 382, 382, 392, 392, 422, 422, 445, 445, 520, 520, 523, 523, 559, 559], "q = (1/2, 1/2, 1/2)": [39, 39, 42, 42, 59, 59, 66, 66, 71, 71, 79, 79, 79, 79, 111, 111, 121, 121, 127, 127, 152, 152, 155, 155, 175, 175, 183, 183, 199, 199, 218, 218, 227, 227, 257, 257, 262, 262, 283, 283, 286, 286, 331, 331, 361, 361, 371, 371, 421, 421, 421, 421, 476, 476, 504, 504, 536, 536, 551, 551]}, "dispersion_cm-1": {"(ζ, 0, 0)": {"ζ = 0": [0, 0, 0, 48, 52, 60, 68, 74, 76, 79, 81, 86, 89, 91, 100, 102, 120, 123, 127, 136, 143, 145, 153, 155, 159, 169, 179, 190, 192, 208, 216, 217, 223, 245, 253, 255, 270, 275, 278, 308, 316, 329, 331, 335, 362, 369, 372, 373, 384, 404, 410, 439, 443, 452, 508, 509, 509, 546, 547, 571], "ζ = 1/4*": [16, 20, 32, 50, 52, 57, 63, 70, 72, 75, 77, 88, 91, 99, 103, 108, 116, 120, 129, 136, 144, 151, 155, 159, 160, 166, 180, 191, 192, 203, 208, 217, 223, 232, 250, 253, 276, 280, 289, 300, 316, 326, 330, 344, 352, 362, 373, 374, 396, 404, 410, 437, 445, 455, 487, 504, 525, 548, 549, 571], "ζ = 1/2": [34, 35, 39, 49, 50, 59, 59, 65, 70, 71, 74, 85, 98, 100, 106, 114, 115, 124, 128, 135, 146, 151, 154, 160, 167, 169, 179, 191, 192, 199, 200, 218, 222, 223, 240, 253, 286, 286, 292, 292, 316, 322, 330, 339, 354, 359, 373, 376, 404, 405, 409, 438, 447, 456, 476, 500, 532, 548, 553, 571]}, "(0, ζ, 0)": {"ζ = 0": [0, 0, 0, 48, 52, 60, 70, 74, 76, 81, 82, 86, 87, 100, 102, 104, 123, 127, 136, 143, 145, 153, 155, 159, 169, 175, 179, 192, 199, 212, 214, 218, 223, 253, 255, 267, 267, 275, 282, 283, 308, 329, 331, 360, 366, 369, 372, 373, 384, 409, 410, 439, 452, 482, 496, 509, 509, 547, 552, 561], "ζ = 1/12*": [-3, 11, 14, 49, 52, 59, 70, 74, 74, 80, 81, 87, 87, 98, 103, 106, 121, 127, 134, 144, 145, 154, 154, 159, 166, 178, 179, 192, 199, 210, 213, 220, 223, 253, 257, 265, 267, 276, 279, 285, 309, 323, 328, 357, 368, 370, 370, 376, 385, 408, 411, 441, 451, 484, 495, 509, 510, 546, 551, 560], "ζ = 1/4*": [13, 31, 36, 48, 49, 61, 64, 71, 77, 79, 79, 87, 88, 93, 102, 106, 115, 124, 125, 133, 146, 151, 155, 160, 169, 175, 178, 192, 194, 199, 215, 222, 229, 244, 250, 258, 269, 269, 281, 284, 304, 310, 320, 358, 361, 366, 383, 383, 393, 406, 417, 445, 457, 491, 494, 512, 515, 541, 550, 556], "ζ = 1/2": [37, 37, 44, 44, 50, 50, 58, 58, 72, 72, 76, 76, 89, 89, 99, 99, 121, 121, 127, 127, 146, 146, 148, 148, 172, 172, 178, 178, 193, 193, 220, 220, 223, 223, 243, 243, 272, 272, 288, 288, 318, 318, 331, 331, 364, 364, 391, 391, 400, 400, 428, 428, 490, 490, 498, 498, 532, 532, 547, 547]}, "(0, 0, ζ)": {"ζ = 0": [0, 0, 0, 48, 52, 61, 68, 76, 78, 79, 81, 86, 87, 89, 100, 102, 120, 123, 127, 138, 143, 145, 153, 155, 159, 169, 179, 190, 192, 200, 212, 216, 223, 253, 255, 265, 270, 275, 280, 308, 329, 331, 335, 353, 362, 369, 372, 373, 384, 406, 410, 439, 452, 491, 508, 509, 509, 518, 547, 567], "ζ = 1/4*": [20, 23, 47, 47, 50, 65, 65, 75, 75, 80, 84, 85, 88, 99, 103, 106, 118, 123, 125, 141, 144, 148, 158, 159, 161, 166, 174, 178, 192, 202, 210, 214, 230, 236, 237, 267, 274, 276, 279, 300, 332, 338, 342, 345, 361, 370, 371, 374, 380, 402, 417, 433, 468, 492, 502, 503, 515, 518, 549, 564], "ζ = 1/2": [36, 36, 47, 47, 55, 55, 74, 74, 81, 81, 84, 84, 102, 102, 107, 107, 126, 126, 136, 136, 141, 141, 151, 151, 165, 165, 181, 181, 202, 202, 208, 208, 217, 217, 249, 249, 277, 277, 286, 286, 339, 339, 344, 344, 363, 363, 371, 371, 389, 389, 427, 427, 489, 489, 496, 496, 518, 518, 556, 556]}}, "density_of_states": {"bin_width_cm-1": 40, "percent_of_modes": [3, 14, 11, 11, 9, 8, 7, 6, 5, 7, 5, 3, 4, 6, 1], "percent_imaginary": 0.1}, "mean_frequency_cm-1": null, "zero_point_energy_meV_per_atom": null, "vibrational_entropy_J_per_K_mol_atoms": null, "isochoric_heat_capacity_J_per_K_mol_atoms": null}, "structure": {"cell": {"a": 7.193, "b": 6.224, "c": 7.78, "beta": 100.84}, "sites": [["La", "4e", 0.144, 0.1989, 0.1582], ["Bi", "4e", 0.4033, 0.7362, 0.0553], ["O", "4e", 0.0346, 0.6489, 0.6513], ["O", "4e", 0.3197, 0.1213, 0.4552], ["O", "4e", 0.5188, 0.0578, 0.187]], "relaxed_in": "r²SCAN", "starting_structure": "a calculated one from the Alexandria database"}, "ground_state": {"method": "r²SCAN", "program": "our DFT code", "energy_above_hull_meV_per_atom": 130, "magnetic_order": "none"}, "notes_on_the_results": {"notes": ["There are imaginary modes at 1 of the 8 wavevectors that were calculated. The lowest calculated mode is 20i cm⁻¹ at q = (1/2, 1/2, 0). It has 46% of its kinetic energy on O, 37% on Bi and 17% on La. O moves furthest. So the crystal would probably distort at 0 K, unless zero-point motion prevents it. Heat can make such a structure stable, which harmonic phonons can't show.", "The sums over the modes don't count as values, since they need every mode to be real. With every imaginary mode, which is 0.1% of all, taken as a real one of the same size, the sums over the zone give a mean frequency of 239 cm⁻¹, a zero-point energy of 44.5 meV per atom, and at 298 K an entropy of 29.6 and a heat capacity of 21.7 J/(K·mol of atoms).", "The remaining notes are on the crystal's structure and ground state.", "Another structure of this formula, one built by analogy with a form of LaAsO₃, in space group P2_1/m, lies 52 meV per atom below the crystal.", "Without spin–orbit coupling, a wide gap in r²SCAN of an oxide of Bi is typically within about 10% of the measured edge of absorption."]}, "run_times": {"this_property": ["Our DFT code, r²SCAN single point, 141 runs: from 13 s (20 atoms, 96 k-points) to 3.5 min (40 atoms, 48 k-points) on 16 vCPUs, summing to 2.6 h.", "Our DFT code, r²SCAN DFPT permittivity and Born charges with their ground state (20 atoms, 48 k-points, further k-points of its own for the field's response): 38 s on 16 vCPUs (AMD EPYC).", "phonopy, phonon spectrum and thermal properties from given force constants (20 atoms): 5 s on 4 vCPUs (AMD EPYC).", "phonopy, phonon density of states from given force constants (20 atoms): 3 s on 4 vCPUs (AMD EPYC).", "phonopy, phonon dispersion from given force constants (20 atoms): 2 s on 4 vCPUs (AMD EPYC).", "Together these used 42 vCPU-hours."]}}